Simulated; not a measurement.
{"formula": "Mn2FeZnN", "space_group": "P4/mmm", "property": "electric field gradients and quadrupole couplings", "method": {"name": "r²SCAN", "program": "dft", "known_error": "In our tests on 74 crystals, none a known magnet or with a U, 83 quadrupole couplings lay typically 10% from the measured ones, but small ones can be far off, and in four salts with nearly degenerate d orbitals Fe's Mössbauer splittings were mostly 1.6 to 3 times too large."}, "notes": ["The gradients are for atoms at rest. Vzz is the tensor's principal value of largest size. A coupling is the size of eQVzz/h, for the isotope's tabulated quadrupole moment Q (Stone, IAEA, INDC(NDS)-0833, 2021).", "The remaining notes are on the crystal's structure and ground state.", "r²SCAN can give a metal moments that are too large, or that the real one lacks, and can choose the wrong order.", "r²SCAN's large moments on Mn made several metals' volumes over 5% too large in our tests.", "r²SCAN puts the magnetic metals Cr, Fe and Co too low in energy beside many of their compounds, so this crystal's energy above the hull may be too high."], "caution": "Some of these results are doubtful; see the notes after them.", "values": {"sites": {"Mn": {"Vzz_1e21_V_per_m2": -5.9, "asymmetry": 0.2, "Vzz_axis": "at right angles to c (towards a neighbouring N)", "isotope": "55Mn", "quadrupole_coupling_size_MHz": 47.0, "highest_NQR_line_MHz": 14.0}, "Fe": {"Vzz_1e21_V_per_m2": -4.36, "asymmetry": 0.38}, "Zn": {"Vzz_1e21_V_per_m2": -0.68, "asymmetry": 0.49, "isotope": "67Zn", "quadrupole_coupling_size_MHz": 2.01, "highest_NQR_line_MHz": 0.578}, "N": {"Vzz_1e21_V_per_m2": 1.09, "asymmetry": 0.52, "isotope": "14N", "quadrupole_coupling_size_MHz": 0.54, "highest_NQR_line_MHz": 0.475}}}, "structure": {"cell": {"a": 3.986, "c": 3.727}, "sites": [["Mn", "2e", 0, 0.5, 0.5], ["Fe", "1a", 0, 0, 0], ["Zn", "1c", 0.5, 0.5, 0], ["N", "1b", 0, 0, 0.5]], "relaxed_in": "r²SCAN", "starting_structure": "a calculated one, made by putting other elements into a structure from the Materials Project or the Crystallography Open Database and relaxing it with the learned potential PET-OMat"}, "ground_state": {"method": "r²SCAN", "program": "dft", "energy_above_hull_meV_per_atom": 44, "magnetic_order": "antiferromagnetic"}, "notes_on_the_results": {"notes": ["By Löwdin's projections, Mn's d orbitals hold 5.72 electrons, and dxy + dx²−y² − (dxz + dyz)/2 − dz² is +0.09, with z along the axis of Vzz. These counts move charge from anions to cations, so they compare only between sites with like neighbours, and to about 0.03 electron. A positive imbalance makes Vzz more positive, but uneven p orbitals, which aren't counted, often outweigh it.", "At Fe, Zn and N, a coarser mesh of k-points may change the gradient by up to a quarter, or by 0.04 × 10²¹ V/m² where it is small.", "The gradients are those of the magnetic state, whose order, uneven filling of the orbitals or slight distortion can give a site a gradient or an asymmetry that the structure's symmetry forbids. Where it makes a site's atoms differ, the largest is given. Vzz runs from −0.87 to +1.09 at N. An NQR line leaves out the hyperfine field of that order, which would split it.", "The remaining notes are on the crystal's structure and ground state.", "In its magnetic order, a distortion strains the crystal by up to 1.0% and shifts atoms by up to 0.09 Å, which is averaged out in the structure that is given."]}, "run_times": {"this_property": ["r²SCAN single point with electric field gradients, 2 runs (20 atoms, spin-polarised): 60 s (405 k-points) and 1.8 min (768 k-points) on 16 vCPUs (AMD EPYC).", "r²SCAN single point (20 atoms, 432 k-points, spin-polarised): 66 s on 16 vCPUs (AMD EPYC).", "Together these used 63 vCPU-minutes."]}}